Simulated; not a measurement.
{"formula": "LaYCrN4", "space_group": "P2_1/m", "property": "electronic permittivity and Born charges", "method": {"name": "HSE06 perturbation theory, with the ions held, on the structure from r²SCAN", "program": "dft", "known_error": "In our tests of HSE06 on 19 crystals without moments, the electronic permittivity was typically 2% from the measured one, and at worst 35% too low."}, "notes": ["The indices and the reflectance, at normal incidence, hold well below the gap and above the vibrations, and the polarisability is by Clausius and Mossotti's relation. A single permittivity is a mean over directions, and the single index and the reflectance follow from the mean electronic permittivity. The principal indices are listed lowest first, and the birefringence is their spread.", "Tensors have x along a and y in the plane of a and b, and a Born tensor is that of the atom at its site's listed position, with a row for each direction of the field. An element's sites are numbered in the structure's order.", "The remaining notes are on the crystal's structure and ground state.", "The gap in r²SCAN is typically 20 to 30% too narrow, by our tests."], "caution": "Some of these results are doubtful; see the notes after them.", "structure": {"cell": {"a": 5.566, "b": 5.528, "c": 6.913, "beta": 108.19}, "sites": [["La", "2e", 0.218, 0.25, 0.4316], ["Y", "2e", 0.2937, 0.25, 0.9618], ["Cr", "2e", 0.7397, 0.25, 0.8119], ["N", "2e", 0.9143, 0.25, 0.0602], ["N", "2e", 0.9383, 0.25, 0.6618], ["N", "4f", 0.4651, 0.5067, 0.2418]], "relaxed_in": "r²SCAN", "starting_structure": "a calculated one from the Alexandria database"}, "values": {"electronic_permittivity": 6.45, "refractive_index": 2.54, "principal_refractive_indices": [2.524, 2.526, 2.566], "birefringence": 0.042, "reflectance_below_the_gap": 0.189, "electronic_polarisability_Å3_per_formula_unit": 15.6, "electronic_permittivity_tensor": [[6.48, 0, -0.1], [0, 6.37, 0], [-0.1, 0, 6.49]], "born_charges_e": [{"site": "La", "mean": 4.47, "tensor": [[3.62, 0, 0.47], [0, 3.87, 0], [-0.24, 0, 5.93]]}, {"site": "Y", "mean": 3.36, "tensor": [[4.0, 0, -1.03], [0, 3.58, 0], [0.02, 0, 2.5]]}, {"site": "Cr", "mean": 3.04, "tensor": [[3.46, 0, 0.23], [0, 2.98, 0], [0.26, 0, 2.69]]}, {"site": "N1", "mean": -2.49, "tensor": [[-1.93, 0, -0.73], [0, -1.57, 0], [-1.27, 0, -3.98]]}, {"site": "N2", "mean": -2.8, "tensor": [[-3.86, 0, 1.38], [0, -1.64, 0], [1.73, 0, -2.92]]}, {"site": "N3", "mean": -2.79, "tensor": [[-2.65, 0.63, -0.16], [0.31, -3.61, 0.22], [-0.25, 0.15, -2.11]]}]}, "ground_state": {"method": "r²SCAN", "program": "dft", "energy_above_hull_meV_per_atom": 44, "magnetic_order": "none"}, "notes_on_the_results": {"notes": ["The structure's stability wasn't tested in HSE06. In r²SCAN a vibration at Γ is imaginary, at 60i cm⁻¹."]}, "run_times": {"this_property": ["HSE06 single point (14 atoms, 24 k-points): 12 s on 16 vCPUs (AMD EPYC).", "HSE06 DFPT permittivity and Born charges with their ground state (14 atoms, 24 k-points, further k-points of its own for the field's response): 77 s on 16 vCPUs (AMD EPYC).", "Together these used 24 vCPU-minutes."]}}